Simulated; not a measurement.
{"formula": "CaTi3(BO3)4", "space_group": "C2", "property": "dielectric response", "method": {"name": "r²SCAN+U (U = 1.4 eV on Ti) finite displacements for the vibrations and the Born charges, by forces and Berry phases, and HSE06 perturbation theory for the electronic permittivity, at 0 K, in its magnetic order", "program": "dft", "known_error": "In our tests of this method on magnetic insulators in which HSE06 gave a value, most of them with a U, the electronic permittivity was typically 5% from the measured one (12 crystals, whose mean errors reached 10%), and the static one typically 7% (15, many measured at room temperature, whose mean errors reached 21%)."}, "notes": ["Perturbation theory here doesn't take r²SCAN with spin, so the electronic permittivity is HSE06's, on the same structure.", "The indices and the reflectance, at normal incidence, hold well below the gap and above the vibrations, and the polarisability is by Clausius and Mossotti's relation. A single permittivity is a mean over directions, and the single index and the reflectance follow from the mean electronic permittivity. The principal indices are listed lowest first, and the birefringence is their spread.", "Tensors have x along a and y in the plane of a and b, and a Born tensor is that of the atom at its site's listed position, with a row for each direction of the field. An element's sites are numbered in the structure's order.", "The listed frequencies are harmonic, at Γ and transverse, with each degenerate set given once, and a negative one is imaginary. Stability away from Γ wasn't calculated.", "The remaining notes are on the crystal's structure and ground state.", "r²SCAN+U can choose the wrong magnetic order, or give one to a crystal that really has none.", "A U can give moments to a compound with one d electron that really has none, as it does the metal SrVO₃, and VO₂, whose ions really pair.", "With a U, an order of the d orbitals can distort a crystal far more than it really does."], "caution": "Some of these results are doubtful; see the notes after them.", "structure": {"cell": {"a": 7.598, "b": 9.569, "c": 6.117, "beta": 112.7}, "sites": [["Ca", "2a", 0, 0, 0], ["Ti", "2a", 0, 0.4435, 0], ["Ti", "4c", 0.2248, 0.7671, 0.5489], ["B", "2b", 0, 0.0457, 0.5], ["B", "2b", 0, 0.4917, 0.5], ["B", "4c", 0.2197, 0.72, 0.0553], ["O", "2b", 0, 0.6331, 0.5], ["O", "2b", 0, 0.9013, 0.5], ["O", "4c", 0.0592, 0.4198, 0.3442], ["O", "4c", 0.0865, 0.1126, 0.3708], ["O", "4c", 0.1702, 0.7973, 0.2076], ["O", "4c", 0.193, 0.5763, 0.0296], ["O", "4c", 0.1973, 0.2854, 0.0829]], "relaxed_in": "r²SCAN+U (U = 1.4 eV on Ti)", "starting_structure": "a calculated one from the Alexandria database"}, "values": {"static_permittivity": null, "electronic_permittivity": 3.77, "ionic_permittivity": null, "refractive_index": 1.94, "principal_refractive_indices": [1.905, 1.957, 1.962], "birefringence": 0.057, "reflectance_below_the_gap": 0.102, "electronic_polarisability_Å3_per_formula_unit": 23.5, "static_permittivity_tensor": null, "electronic_permittivity_tensor": [[3.64, 0, -0.05], [0, 3.85, 0], [-0.05, 0, 3.82]], "born_charges_e": [{"site": "Ca", "mean": 2.64, "tensor": [[2.58, 0, 0.14], [0, 2.52, 0], [0.08, 0, 2.81]]}, {"site": "Ti1", "mean": 5.54, "tensor": [[5.1, 0, 0.16], [0, 5.69, 0], [-0.2, 0, 5.82]]}, {"site": "Ti2", "mean": 4.02, "tensor": [[4.11, -0.45, 0.58], [-0.19, 3.36, 0.23], [0.58, -0.11, 4.6]]}, {"site": "B1", "mean": 2.35, "tensor": [[2.6, 0, -1.42], [0, 3.35, 0], [-0.49, 0, 1.1]]}, {"site": "B2", "mean": 2.62, "tensor": [[2.01, 0, -1.45], [0, 3.29, 0], [-2.03, 0, 2.56]]}, {"site": "B3", "mean": 2.78, "tensor": [[2.33, 1.11, -0.91], [0.44, 3.58, -0.02], [-1.19, 0.75, 2.44]]}, {"site": "O1", "mean": -2.22, "tensor": [[-2.41, 0, -0.22], [0, -2.93, 0], [-0.6, 0, -1.3]]}, {"site": "O2", "mean": -2.07, "tensor": [[-1.93, 0, 0.03], [0, -3.33, 0], [0.4, 0, -0.93]]}, {"site": "O3", "mean": -2.32, "tensor": [[-1.75, 0.68, 0.66], [0.79, -1.85, -0.06], [0.83, -0.02, -3.35]]}, {"site": "O4", "mean": -2.11, "tensor": [[-2.54, -1.32, 0.35], [-0.95, -2.12, 0.1], [-0.15, -0.47, -1.69]]}, {"site": "O5", "mean": -2.3, "tensor": [[-1.49, 0.19, 0.09], [0.45, -1.67, -0.48], [0.88, -0.24, -3.75]]}, {"site": "O6", "mean": -2.3, "tensor": [[-2.35, -1.38, -0.11], [-1.36, -3.37, -0.23], [-0.15, -0.6, -1.17]]}, {"site": "O7", "mean": -2.21, "tensor": [[-2.29, 1.06, 0.72], [1.01, -2.22, -0.2], [0.62, -0.19, -2.12]]}], "infrared_active_frequencies_cm-1": [-195, 111, 121, 130, 151, 159, 171, 183, 192, 194, 200, 216, 236, 243, 243, 249, 262, 268, 276, 301, 301, 318, 338, 342, 363, 377, 379, 391, 398, 418, 424, 444, 475, 563, 576, 606, 606, 630, 637, 667, 670, 684, 717, 722, 736, 967, 969, 973, 999, 1153, 1163, 1185, 1221, 1261, 1292, 1302, 1308], "permittivity_that_each_adds": null, "other_optical_frequencies_cm-1": [], "highest_polar_longitudinal_frequency_cm-1": 1450}, "ground_state": {"method": "r²SCAN+U", "program": "dft", "energy_above_hull_meV_per_atom": 13, "magnetic_order": "antiferromagnetic", "kind_of_order_is_decided_in_this_method": false}, "notes_on_the_results": {"notes": ["The static permittivity is too unsure to count as a result. A vibration at Γ is imaginary, at 195i cm⁻¹, so in r²SCAN+U the crystal would distort, unless zero-point motion or heat holds it. The ions' response holds only at a minimum. Moving the atoms along the vibration at 195i cm⁻¹ would lower the space group to P1. From the electrons and the real vibrations alone, the static permittivity would be 12.8 along b, and from 13.2 to 16.6 in the plane of a and c, with a mean of 14.2. That leaves out a polar vibration that came out imaginary or at zero, so a real crystal's value may be far higher for a field along that vibration's dipole.", "The lowest optical vibration's kinetic energy is 73% O and 23% Ti, and the highest one's 73% B and 26% O.", "By site, the lowest vibration's kinetic energy is 21% Ti2, 19% O2, 19% O5, 12% O4 and 12% O7.", "Where the gap without exact exchange is narrow or closed, as it is here, HSE06's electronic permittivity can be far off.", "Whether it has a gap depends on its magnetic state, since it is a metal in at least one other that was tried.", "For comparison, the crystal was relaxed again and calculated wholly in PBEsol, with a U of 4 eV on Ti. Its volume there is 0.2% larger. Its gap on the k-mesh is then 1.66 eV. That gives a mean electronic permittivity of 4.06 and no firm static one, with the lowest vibration at 111i cm⁻¹. That relaxation, and any run in PBEsol with phonons or Berry phases, count in this record's times, but not in its values.", "The remaining notes are on the crystal's structure and ground state.", "The crystal's relaxation began in space group R32 with 20 atoms in the primitive cell, and didn't keep that symmetry.", "Against the structure on which the magnetic orders were first compared, the lowest one's relaxation shifts atoms by up to 0.10 Å."]}, "run_times": {"this_property": ["r²SCAN+U finite-difference Γ-point phonons with their ground state (40 atoms, 108 k-points, spin-polarised): 2.8 h on 16 vCPUs (Intel Xeon).", "r²SCAN+U single point with Berry-phase polarisation, 67 runs (40 atoms, 144 k-points, spin-polarised): 79 s to 6.6 min each on 16 vCPUs, summing to 4.4 h.", "HSE06 single point (40 atoms, 24 k-points, spin-polarised): 36 min on 16 vCPUs (Intel Xeon).", "HSE06 DFPT permittivity and Born charges with their ground state (40 atoms, 24 k-points, further k-points of its own for the field's response, spin-polarised): 37 min on 32 vCPUs (Intel Xeon).", "PBEsol+U single point, 2 runs (40 atoms, 24 k-points, spin-polarised): 38 to 47 s each on 4 vCPUs (Intel Xeon).", "PBEsol+U single point (40 atoms, 108 k-points, spin-polarised): 17 s on 16 vCPUs (AMD EPYC).", "PBEsol+U search for the lowest filling of the orbitals (40 atoms, 9 k-points, spin-polarised, light settings): 7.0 min on 4 vCPUs (Intel Xeon).", "PBEsol+U relaxation (40 atoms, 24 k-points, spin-polarised, 9 steps): 37 s on 16 vCPUs (Intel Xeon).", "PBEsol+U single point with band energies, 3 runs (40 atoms, 108 k-points, spin-polarised): from 48 s (bands at 15 k-points) to 2.1 min (bands at 78 k-points) on 16 vCPUs (Intel Xeon), summing to 3.9 min.", "PBEsol+U DFPT Γ-point phonons, permittivity and Born charges with their ground state (40 atoms, 45 k-points, 96-point k-mesh for the field's response in a reduced basis, spin-polarised): 2.0 h on 16 vCPUs (AMD EPYC).", "Together these used 179 vCPU-hours."]}}